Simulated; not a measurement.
{"formula": "EuMg2Sb2", "space_group": "P-3m1", "property": "magnetic ordering temperature, exchange couplings and magnons", "method": {"name": "r²SCAN+U (U = 5.4 eV on Eu) linear response, with a classical Monte Carlo", "program": "The DFT code and UppASD 6.0.2", "known_error": "It gave 0.5 to 2.9 times the measured one, and came within a quarter for none."}, "notes": ["These values belong to the calculated collinear order, which may well not be the real one, and another order would have others.", "The spins are turned slightly, with all the electrons free to relax, and the energy is mapped on E = −Σ J e·e over pairs of unit vectors, so a positive J favours parallel spins.", "The Curie–Weiss temperature is much rougher than an ordering temperature, and can have the wrong sign where couplings compete.", "A coupling's neighbours are the number of such pairs that an atom of its first site has, on average.", "With the same couplings, quantum spins S would have mean-field and Curie–Weiss temperatures (S + 1)/S times as large as these classical ones.", "The model leaves out the spins' dipolar energy, which matters where they order at a few kelvin.", "With a U the couplings and magnons may still be too strong. Classical spins order too low, which can hide that in the temperature.", "The values leave out spin–orbit coupling.", "The remaining notes are on the crystal's structure and ground state.", "r²SCAN can make the volume of a compound of divalent Eu 5% too small.", "r²SCAN puts europium's filled 4f states too high, so the real gap may be much wider than r²SCAN's.", "With spin–orbit coupling a gap in r²SCAN+rVV10 is usually too narrow, so it needn't be nearer the real one than the gap without.", "r²SCAN+rVV10 can choose the wrong magnetic order, or give one to a crystal that really has none."], "caution": "Some of these results are doubtful; see the notes after them.", "structure": {"cell": {"a": 4.684, "c": 7.655}, "sites": [["Eu", "1a", 0, 0, 0], ["Mg", "2d", "1/3", "2/3", 0.3695], ["Sb", "2d", "1/3", "2/3", 0.7487]], "relaxed_in": "r²SCAN+rVV10", "starting_structure": "a measured one from the Crystallography Open Database"}, "values": {"neel_temperature_K": 5.4, "mean_field_temperature_K": 6.5, "curie_weiss_temperature_K": 1.6, "model_keeps_the_order": true, "magnon_bandwidth_meV": 0.68, "mean_spins_with_what_they_induce_μB": {"Eu": 7.0}, "chief_couplings": [{"pair": "Eu–Eu", "distance_Å": 4.68, "neighbours": 6, "spins": "parallel", "J_meV": 0.19}, {"pair": "Eu–Eu", "distance_Å": 7.65, "neighbours": 2, "spins": "opposed", "J_meV": 0.04}, {"pair": "Eu–Eu", "distance_Å": 8.11, "neighbours": 6, "spins": "parallel", "J_meV": -0.02}, {"pair": "Eu–Eu", "distance_Å": 8.97, "neighbours": 12, "spins": "opposed", "J_meV": -0.03}, {"pair": "Eu–Eu", "distance_Å": 11.15, "neighbours": 6, "spins": "opposed", "J_meV": -0.22}, {"pair": "Eu–Eu", "distance_Å": 11.15, "neighbours": 6, "spins": "opposed", "J_meV": 0.0}]}, "measured": ["The measured magnetic order is antiferromagnetic, in an A-type pattern, k = (0, 0, 1/2), at 6.6 K, by neutron diffraction, on a single crystal (Pakhira et al., arXiv:2204.05261, 2022).", "The measured Néel temperature is 8 K, by heat capacity, on a single crystal (Pakhira et al., arXiv:2204.05261, 2022).", "The measured Weiss temperature is 3.9 K, from the magnetic susceptibility, on a single crystal (Pakhira et al., arXiv:2204.05261, 2022).", "A real order can be non-collinear, or repeat over a longer distance than any of the few arrangements that are calculated.", "A measured Weiss temperature is the intercept of a fit, and depends on the range that is fitted and on the crystal field as well as on the exchange."], "ground_state": {"method": "r²SCAN+rVV10", "program": "dft", "energy_above_hull_meV_per_atom": 0, "magnetic_order": "antiferromagnetic", "kind_of_order_is_decided_in_this_method": false}, "notes_on_the_results": {"notes": ["Europium's couplings are weak, so they can be sensitive to the PAW data, to the U, and to the orbitals on which that acts, which here are orthogonalised pseudo-atomic ones.", "In this calculation it is an insulator.", "All of one atom's couplings add up to: Eu +1.68 meV. In such a sum each counts as positive where it favours this order. The model fades them out between 7 and 14 Å, and each sum is of the faded ones, though the chief couplings are given whole. In the model, parallel spins lie 0.64 meV per spin above this order, with the structure held.", "In the model this order is stable against every small turn, so no spiral, canting or other order lies lower.", "The order's stiffness depends on distant couplings, which fade out of the model between 7 and 14 Å, so the Monte Carlo's figure is rough.", "The magnons are from linear spin-wave theory without anisotropy, and long waves travel at 0.21 km/s. But the long waves depend too much on distant couplings for that to be given as a value.", "The response is on a k-mesh of 144 points, with a smearing of 0.05 eV.", "The remaining notes are on the crystal's structure and ground state.", "The magnetic order is undecided, since the lowest states are too close to rank with confidence."]}, "run_times": {"this_property": ["r²SCAN+U single point (10 atoms, 72 k-points, spin-polarised, light settings): 11 s on 4 vCPUs (AMD EPYC).", "r²SCAN+U single point with exchange couplings (10 atoms, 144 k-points, spin-polarised): 11 min on 8 vCPUs (Intel Xeon).", "UppASD, classical Heisenberg Monte Carlo temperature scan with the model's ground state and spin waves (2 spins and 68 couplings per cell, supercells of some thousands of spins): 96 s on 2 vCPUs (AMD EPYC).", "Together these used 90 vCPU-minutes."]}}